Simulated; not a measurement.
{"formula": "CdAl2I8", "space_group": "C2/m", "property": "Bader charges", "method": {"name": "r²SCAN+rVV10, with Bader's analysis of the density", "program": "our DFT code", "known_error": "In our tests on over 100 crystals, our DFT code's and VASP's mean charges of an element differed by 0.01 e in the median, and by about 0.3 e at most, in perchlorates, where our DFT code's match a calculation with all the electrons."}, "notes": ["Sites are numbered by element in the order of the structure's list, and are given only where an element's atoms differ by 0.05 e or more.", "A Bader charge is not an oxidation state: in a salt it's usually smaller, and in an alloy it also counts how the atoms share the space.", "Our own script averages the atoms' charges, and gives any maximum of the density on a bond between two like atoms of a non-metal or metalloid to those atoms.", "The values leave out spin–orbit coupling.", "The remaining notes are on the crystal's structure and ground state.", "The crystal lies 8 meV per atom above another structure of this formula, one built by analogy with a form of CdAl₂Cl₈, in space group Pc.", "The gap of a halide in r²SCAN+rVV10 is typically 25 to 35% too narrow, by our tests.", "With spin–orbit coupling a gap in r²SCAN+rVV10 is usually too narrow, so it needn't be nearer the real one than the gap without."], "caution": "The crystal's structure or ground state is in some doubt; see the notes after the results.", "structure": {"cell": {"a": 14.67, "b": 8.687, "c": 6.908, "beta": 92.29}, "sites": [["Cd", "2a", 0, 0, 0], ["Al", "4i", 0.1755, 0, 0.6221], ["I", "4i", 0.1763, 0, 0.2522], ["I", "4i", 0.3388, 0, 0.7421], ["I", "8j", 0.0866, 0.2327, 0.7514]], "relaxed_in": "r²SCAN+rVV10", "starting_structure": "a calculated one from the Open Quantum Materials Database"}, "values": {"mean_charges_e": {"Cd": 0.91, "Al": 2.19, "I": -0.66}, "charges_of_unlike_sites_e": {"I1": -0.66, "I2": -0.72, "I3": -0.63}, "mean_basin_volumes_Å3": {"Cd": 18.8, "Al": 6.8, "I": 50.5}}, "ground_state": {"method": "r²SCAN+rVV10", "program": "our DFT code", "energy_above_hull_meV_per_atom": 8, "magnetic_order": "none"}, "notes_on_the_results": {"notes": ["The remaining notes are on the crystal's structure and ground state.", "The crystal's relaxation moved far from the starting structure."]}, "run_times": {"this_property": ["Our DFT code, r²SCAN+rVV10 single point with Bader charges (11 atoms, 90 k-points): 15 s on 16 vCPUs (AMD EPYC)."]}}